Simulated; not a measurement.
{"material": "amorphous SiO₂/largely crystalline HfO₂ with an oxide layer of 50% Ge and 50% Lu, at 10.9×10¹⁴ cations/cm²", "family": "thinner and thicker dipole layers between amorphous silica and largely crystalline hafnia", "design": {"dopant": "Ge", "codopant": "Lu", "share": 50, "cations": 12}, "added_cations_1e14_per_cm2": {"Ge": 5.44, "Lu": 5.44}, "method": "Learned potentials made this structure. NEP89 quenched the two films, and PET-MAD relaxed them, and then, with every mass set to 25 u, melted the middle of the stack at 5000 K, held it at 3200 K for 4.5 ps, cooled it to 1400 K in 9 ps and then to 100 K, and relaxed it. r²SCAN at 500 eV (PAW, Γ point, dipole correction) then relaxed it for up to 12 steps, towards 0.12 eV/Å. Atoms tagged 0 stayed where the potentials put them, and those tagged 2 moved as one body. The undoped stacks' and crystalline oxides' values were calculated beforehand in the DFT code, with the same PAW files. A threshold shift is the vacuum step of a blank, which is the same stack with a layer of HfO₂, less this stack's. The blank's layer has as many cations as this one. What HSE06 adds to the blank is taken from a blank with eight. No cell was tested for whether bonds still join the silica to the hafnia.", "check_against_measurements": "At this dose the method failed its check. With La, Al and Y, mean shifts from the blank were 0.37 V off, where predicting no shift gives 0.29, though the three came out in the measured order. From the stack with no layer, which wasn't the check's zero, they were 0.20 V off. The measured values were interpolated or scaled from other doses, and the other elements and quantities are unchecked at this one. No measured shift was compared for Ge. No measured shift was compared for Lu.", "limits": "There is no silicon channel, gate metal or fixed charge, and the layer was put at the interface by hand. The potentials have no explicit long-range electrostatics. PET-MAD's energies favour large dipoles more than r²SCAN's do, so it probably exaggerates differences between layers. The slab's free faces can set its gap. The melt's height is fixed by an assumed volume for each oxide, which the added thickness mostly repeats.", "note": "This is one small glass. Its step scatters from glass to glass by 0.6 to 1.2 V, depending on the layer, so only the mean of many is a prediction. A state's shares are as the DFT code divides it among the atoms, and another division would give other shares.", "zero_of_the_shifts": "The blank only adds HfO₂ to HfO₂, which should shift nothing, yet its vacuum step lies 0.41 ± 0.05 V from that of the stack with no layer, for an unknown cause. So the zero of these shifts is unsure by about that much, and those from the blank were mostly more negative than the measured ones. This layer's mean shift is negative from the blank and positive from the stack with no layer, so the calculation doesn't show which way it moves a threshold.", "threshold_shift_of_all_cells_V": {"mean": -0.181, "standard_error": 0.082, "cells": 127, "mean_from_the_stack_with_no_layer": 0.219}, "r2SCAN": {"vacuum_step_hafnia_less_silica_eV": 0.425, "slab_gap_eV": 3.119, "highest_filled_state_shares": {"O": 0.95, "Si": 0.0, "Hf": 0.05, "Ge": 0.0, "Lu": 0.0}, "lowest_empty_state_shares": {"O": 0.58, "Si": 0.38, "Hf": 0.01, "Ge": 0.01, "Lu": 0.02}, "threshold_shift_V": -1.95, "largest_force_left_eV_per_angstrom": 0.114, "dopants": {"Ge": {"effective_coordination_number": 4.07, "oxygen_bond_angstrom": 1.77, "share_of_its_oxygens_on_Si": 0.24, "share_of_its_oxygens_on_Hf": 0.57}, "Lu": {"effective_coordination_number": 5.23, "oxygen_bond_angstrom": 2.21, "share_of_its_oxygens_on_Si": 0.31, "share_of_its_oxygens_on_Hf": 0.62}}, "Si_O_Si_bridges": 40, "oxygens_on_one_Si": 15, "O_O_bonds": 0}, "structure_from_the_learned_potentials": {"cell_angstrom": [10.5, 10.5, 30.0], "elements": "O O Si Si O O O O O Si O O O Si Si Si O O Si O Si O O Si O Si O Si O O O O O O O Si Si O Si O Si Si Si O O O Si Si O Si O O O O Si O O Si O O O O O O Si O O O O O Si O Hf O O O O Hf Hf Hf O O O O O Hf O Hf O Hf O O O O Hf Hf O O Hf O O O Hf Hf Hf O O O O Hf O O Hf O O Hf Hf O O O O O O O O Hf O Hf O O O O Hf O O O Hf Hf O Hf O O Hf O O O O O O Ge O Lu O Lu O O Ge Ge O O Ge O O O O Lu Ge O Ge Lu O Lu O O O O Lu", "tags": "010111000101001111101011001110110110000000100001010000011011101101010011221212221111212121112222121211121222112221121122122111121112122122211212111111111111111111111111111111111", "positions_angstrom": [[4.548, 9.423, 6.053], [9.838, 3.375, 9.129], [1.286, 8.733, 8.662], [0.195, 2.045, 9.617], [3.532, 0.854, 10.425], [9.902, 6.434, 13.715], [8.358, 1.677, 8.223], [8.595, 7.397, 7.516], [8.01, 4.345, 7.328], [4.35, 6.796, 9.97], [7.079, 8.586, 5.563], [9.884, 0.75, 10.25], [4.397, 6.359, 8.44], [4.321, 5.8, 6.943], [0.341, 5.204, 14.3], [2.736, 1.664, 14.612], [9.179, 8.693, 9.939], [6.921, 4.522, 10.1], [8.295, 6.549, 13.436], [0.946, 1.65, 8.205], [9.387, 7.38, 8.954], [2.76, 8.645, 7.974], [5.969, 1.33, 9.484], [5.552, 4.247, 10.971], [8.089, 6.135, 5.337], [7.242, 4.876, 5.984], [7.864, 8.039, 13.775], [4.376, 1.855, 9.555], [9.932, 4.36, 15.402], [6.336, 0.711, 5.081], [3.932, 8.181, 10.481], [0.747, 4.28, 13.036], [6.229, 2.314, 7.12], [2.462, 8.274, 13.412], [6.045, 3.672, 12.365], [0.662, 1.818, 6.594], [0.393, 9.435, 5.987], [3.767, 2.085, 8.055], [6.037, 2.273, 5.523], [2.039, 2.406, 6.018], [8.977, 3.139, 7.792], [6.831, 1.205, 8.121], [10.204, 9.719, 10.726], [0.237, 0.528, 5.688], [6.647, 10.227, 7.5], [4.456, 2.57, 5.382], [3.451, 2.866, 6.637], [7.982, 9.614, 13.976], [1.895, 8.942, 5.545], [10.419, 3.194, 12.193], [9.952, 2.892, 6.509], [6.951, 3.549, 5.011], [3.434, 4.455, 6.92], [9.718, 8.455, 5.394], [8.378, 7.651, 5.929], [4.497, 3.363, 10.159], [0.877, 2.676, 10.959], [3.227, 8.516, 6.4], [10.427, 9.416, 12.284], [8.806, 1.587, 16.701], [9.025, 3.943, 11.564], [3.613, 6.975, 6.073], [4.807, 5.728, 11.029], [9.681, 2.1, 13.074], [6.135, 9.835, 6.002], [9.012, 5.995, 9.669], [0.512, 7.299, 8.838], [7.845, 6.246, 11.921], [0.296, 9.447, 7.6], [5.799, 5.492, 6.377], [8.249, 5.158, 10.79], [1.254, 9.462, 10.105], [1.361, 0.232, 23.459], [5.196, 8.987, 22.98], [9.072, 3.816, 21.417], [10.493, 0.236, 24.932], [0.949, 7.004, 21.339], [9.198, 1.982, 24.559], [1.36, 7.233, 23.458], [9.198, 8.981, 24.562], [9.115, 10.306, 20.728], [1.289, 0.201, 21.294], [3.16, 9.638, 17.949], [5.43, 6.028, 18.635], [5.241, 7.236, 24.938], [9.412, 5.764, 21.251], [8.053, 0.232, 24.988], [1.997, 5.542, 20.123], [2.473, 1.982, 23.176], [5.705, 5.521, 20.609], [1.983, 4.634, 18.307], [2.24, 2.013, 18.472], [10.494, 7.235, 24.933], [8.053, 3.733, 24.986], [3.945, 8.981, 24.563], [6.61, 7.233, 23.464], [6.304, 3.768, 21.386], [10.446, 5.488, 22.975], [0.972, 9.38, 14.023], [7.721, 1.983, 23.176], [1.58, 3.768, 21.287], [5.232, 8.475, 16.438], [7.217, 2.446, 17.756], [1.361, 3.733, 23.459], [4.372, 7.803, 18.28], [8.052, 7.232, 24.989], [5.241, 0.234, 24.937], [7.722, 5.484, 23.175], [0.63, 8.638, 18.872], [1.987, 1.928, 20.453], [7.724, 8.982, 23.176], [5.242, 3.734, 24.938], [3.945, 5.482, 24.564], [3.121, 7.135, 19.655], [4.454, 5.856, 14.216], [3.946, 1.981, 24.565], [3.186, 6.986, 15.0], [6.319, 7.236, 21.373], [10.446, 8.987, 22.976], [5.195, 5.487, 22.981], [3.876, 4.65, 20.165], [10.493, 3.734, 24.931], [2.8, 3.733, 24.986], [10.338, 5.619, 19.446], [6.824, 10.015, 15.101], [5.661, 1.99, 20.707], [0.416, 0.191, 17.157], [6.61, 0.232, 23.465], [3.902, 1.294, 20.238], [7.599, 1.982, 19.673], [7.74, 5.533, 19.847], [2.801, 0.232, 24.987], [3.977, 4.646, 17.969], [10.446, 1.987, 22.974], [2.474, 8.983, 23.172], [4.184, 3.38, 16.481], [9.197, 5.482, 24.561], [6.609, 3.733, 23.464], [5.194, 1.988, 22.98], [9.187, 1.915, 20.958], [0.05, 2.108, 19.602], [2.8, 7.232, 24.986], [0.118, 8.963, 20.784], [2.473, 5.483, 23.174], [8.51, 6.236, 17.027], [8.977, 7.72, 20.9], [3.562, 6.469, 16.928], [5.405, 2.919, 18.696], [1.516, 8.608, 15.898], [1.499, 9.304, 17.541], [6.146, 0.715, 17.342], [7.289, 9.022, 20.629], [8.251, 9.289, 17.345], [3.334, 9.82, 11.786], [2.049, 0.47, 13.633], [1.684, 2.115, 15.714], [8.856, 5.385, 18.527], [5.438, 0.5, 14.398], [1.635, 5.803, 14.968], [9.427, 9.87, 14.85], [8.284, 4.86, 15.912], [6.055, 8.922, 18.838], [4.924, 10.187, 12.997], [7.573, 5.462, 14.395], [3.545, 2.694, 13.729], [7.654, 2.076, 12.578], [9.287, 10.453, 16.57], [3.987, 0.75, 15.432], [6.482, 9.467, 17.131], [4.015, 1.364, 17.639], [8.96, 3.773, 17.846], [5.118, 3.882, 14.518], [6.369, 1.966, 14.275], [6.498, 0.328, 21.391], [7.793, 0.006, 12.695], [6.895, 3.868, 16.27], [0.549, 2.718, 17.429]]}, "structure_after_r2SCAN": {"cell_angstrom": [10.5, 10.5, 30.0], "elements": "O O Si Si O O O O O Si O O O Si Si Si O O Si O Si O O Si O Si O Si O O O O O O O Si Si O Si O Si Si Si O O O Si Si O Si O O O O Si O O Si O O O O O O Si O O O O O Si O Hf O O O O Hf Hf Hf O O O O O Hf O Hf O Hf O O O O Hf Hf O O Hf O O O Hf Hf Hf O O O O Hf O O Hf O O Hf Hf O O O O O O O O Hf O Hf O O O O Hf O O O Hf Hf O Hf O O Hf O O O O O O Ge O Lu O Lu O O Ge Ge O O Ge O O O O Lu Ge O Ge Lu O Lu O O O O Lu", "tags": "010111000101001111101011001110110110000000100001010000011011101101010011221212221111212121112222121211121222112221121122122111121112122122211212111111111111111111111111111111111", "positions_angstrom": [[4.548, 9.423, 6.053], [9.844, 3.385, 9.113], [1.286, 8.733, 8.662], [0.193, 2.059, 9.619], [3.488, 0.847, 10.379], [9.806, 6.576, 13.656], [8.358, 1.677, 8.223], [8.595, 7.397, 7.516], [8.01, 4.345, 7.328], [4.295, 6.808, 9.964], [7.079, 8.586, 5.563], [9.872, 0.762, 10.214], [4.397, 6.359, 8.44], [4.321, 5.8, 6.943], [0.237, 5.338, 14.238], [2.577, 1.736, 14.488], [9.143, 8.699, 9.889], [6.87, 4.549, 10.056], [8.202, 6.645, 13.357], [0.946, 1.65, 8.205], [9.388, 7.372, 8.948], [2.76, 8.645, 7.974], [5.954, 1.334, 9.471], [5.513, 4.278, 10.945], [8.089, 6.135, 5.337], [7.242, 4.876, 5.984], [7.718, 8.134, 13.62], [4.364, 1.852, 9.553], [9.82, 4.481, 15.321], [6.336, 0.711, 5.081], [3.83, 8.179, 10.454], [0.65, 4.425, 12.96], [6.229, 2.314, 7.12], [2.319, 8.366, 13.351], [6.001, 3.754, 12.355], [0.662, 1.818, 6.594], [0.393, 9.435, 5.987], [3.767, 2.085, 8.055], [6.037, 2.273, 5.523], [2.039, 2.406, 6.018], [8.977, 3.139, 7.792], [6.831, 1.205, 8.121], [10.148, 9.731, 10.69], [0.237, 0.528, 5.688], [6.647, 10.227, 7.5], [4.456, 2.57, 5.382], [3.451, 2.866, 6.637], [7.846, 9.694, 13.901], [1.895, 8.942, 5.545], [10.376, 3.264, 12.176], [9.952, 2.892, 6.509], [6.951, 3.549, 5.011], [3.434, 4.455, 6.92], [9.718, 8.455, 5.394], [8.378, 7.651, 5.929], [4.472, 3.357, 10.158], [0.845, 2.702, 10.966], [3.227, 8.516, 6.4], [10.279, 9.438, 12.246], [8.596, 1.701, 16.588], [8.972, 3.963, 11.51], [3.613, 6.975, 6.073], [4.754, 5.744, 11.013], [9.663, 2.188, 13.096], [6.135, 9.835, 6.002], [9.005, 5.978, 9.625], [0.512, 7.299, 8.838], [7.8, 6.302, 11.834], [0.296, 9.447, 7.6], [5.799, 5.492, 6.377], [8.199, 5.181, 10.749], [1.216, 9.463, 10.104], [1.095, 0.381, 23.344], [4.93, 9.135, 22.864], [8.802, 3.946, 21.291], [10.227, 0.385, 24.816], [0.713, 7.144, 21.223], [8.932, 2.13, 24.444], [1.094, 7.381, 23.342], [8.932, 9.129, 24.446], [8.864, 10.444, 20.585], [1.02, 0.356, 21.168], [2.954, 9.774, 17.863], [5.196, 6.144, 18.522], [4.975, 7.384, 24.822], [9.151, 5.895, 21.149], [7.787, 0.38, 24.872], [1.74, 5.682, 20.008], [2.207, 2.131, 23.06], [5.449, 5.659, 20.504], [1.728, 4.769, 18.179], [2.03, 2.151, 18.36], [10.228, 7.384, 24.817], [7.787, 3.881, 24.871], [3.68, 9.13, 24.448], [6.344, 7.381, 23.349], [6.049, 3.915, 21.269], [10.18, 5.637, 22.859], [0.833, 9.471, 13.988], [7.455, 2.131, 23.06], [1.329, 3.914, 21.165], [5.012, 8.581, 16.318], [6.989, 2.557, 17.646], [1.095, 3.881, 23.343], [4.153, 7.918, 18.194], [7.786, 7.38, 24.873], [4.976, 0.383, 24.821], [7.456, 5.632, 23.059], [0.419, 8.74, 18.784], [1.754, 2.074, 20.344], [7.458, 9.13, 23.06], [4.976, 3.883, 24.823], [3.679, 5.63, 24.449], [2.913, 7.247, 19.558], [4.354, 5.973, 14.151], [3.68, 2.13, 24.449], [3.102, 7.118, 14.923], [6.058, 7.371, 21.253], [10.18, 9.135, 22.86], [4.929, 5.636, 22.865], [3.623, 4.767, 20.034], [10.227, 3.882, 24.815], [2.534, 3.882, 24.871], [10.097, 5.762, 19.342], [6.678, 10.062, 15.023], [5.43, 2.139, 20.594], [0.211, 0.313, 17.088], [6.344, 0.38, 23.349], [3.659, 1.46, 20.154], [7.379, 2.131, 19.551], [7.487, 5.668, 19.72], [2.535, 0.381, 24.871], [3.728, 4.774, 17.865], [10.18, 2.136, 22.858], [2.208, 9.131, 23.056], [3.952, 3.5, 16.37], [8.931, 5.631, 24.445], [6.343, 3.881, 23.349], [4.928, 2.136, 22.865], [8.975, 2.055, 20.835], [-0.182, 2.27, 19.465], [2.534, 7.381, 24.87], [-0.141, 9.104, 20.688], [2.207, 5.631, 23.058], [8.314, 6.376, 16.897], [8.725, 7.852, 20.803], [3.342, 6.599, 16.849], [5.176, 3.029, 18.562], [1.34, 8.731, 15.835], [1.291, 9.428, 17.475], [5.932, 0.817, 17.219], [7.043, 9.158, 20.54], [8.047, 9.401, 17.277], [3.214, 9.828, 11.779], [1.917, 0.54, 13.493], [1.518, 2.164, 15.591], [8.622, 5.552, 18.417], [5.288, 0.552, 14.349], [1.538, 5.939, 14.883], [9.27, 9.937, 14.791], [8.144, 4.94, 15.844], [5.836, 9.036, 18.725], [4.825, 10.208, 12.948], [7.494, 5.541, 14.293], [3.399, 2.777, 13.626], [7.6, 2.208, 12.685], [9.084, 10.562, 16.502], [3.804, 0.816, 15.322], [6.277, 9.565, 17.032], [3.785, 1.492, 17.517], [8.723, 3.946, 17.683], [4.95, 3.974, 14.478], [6.194, 2.033, 14.277], [6.251, 0.481, 21.27], [7.684, 0.14, 12.651], [6.698, 3.984, 16.135], [0.354, 2.856, 17.307]]}, "run_times": ["melt and quench of 2 cells with the learned potential PET-MAD, 64 runs (177 atoms): 4,263 to 6,006 s each on 4 vCPUs (AMD EPYC).", "r²SCAN relaxation, 127 runs (177 atoms): 154 to 1,325 s each on 16 vCPUs (AMD EPYC, Intel Xeon).", "HSE06 single point, 4 runs (177 atoms): 616 to 988 s each on 16 vCPUs (AMD EPYC, Intel Xeon).", "r²SCAN relaxation (177 atoms): 655 s on 16 vCPUs (Intel Xeon)."]}